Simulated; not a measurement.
{"formula": "NaLiCu2I4", "space_group": "I-42m", "property": "effective masses", "method": {"name": "r²SCAN+rVV10 without spin–orbit coupling or phonons, as the bare bands' conductivity masses, averaged over each edge's carriers at 300 K", "program": "The DFT code and BoltzTraP2 26.3.1", "known_error": "In our tests against HSE06 with spin–orbit coupling, r²SCAN's mean masses were 8% off for the electrons of 12 semiconductors and 13% off for the holes of nine, which were mostly too light."}, "notes": ["A carrier's mass is the harmonic mean over directions.", "The distance to the next band is the least at one k-point, among the states within 0.1 eV of the edge.", "Spin–orbit coupling on its heavy atoms can change the masses markedly.", "Spin–orbit coupling splits a degenerate valence top, and can make the holes' density-of-states mass lighter.", "The remaining notes are on the crystal's structure and ground state.", "r²SCAN binds monovalent Cu in halides too weakly against divalent Cu and the metal, by 0.3 to 0.5 eV for each Cu atom in our tests against measurement. So it makes the real CuCl, CuBr and CuI unstable, and halides with less Cu too stable.", "r²SCAN+rVV10 puts Cu's and Ag's filled d levels too high, so such a compound's gap is typically 1 to 2 eV too narrow, and can close.", "With spin–orbit coupling a gap in r²SCAN+rVV10 is usually too narrow, so it needn't be nearer the real one than the gap without."], "structure": {"cell": {"a": 6.23, "c": 12.933}, "sites": [["Na", "2a", 0, 0, 0], ["Li", "2b", 0, 0, 0.5], ["Cu", "4d", 0, 0.5, 0.25], ["I", "8i", 0.2334, 0.2334, 0.3598]], "relaxed_in": "r²SCAN+rVV10", "starting_structure": "a calculated one from the Alexandria database"}, "values": {"electron_mass_mₑ": 0.27, "electron_masses_by_direction_mₑ": {"in the ab plane": 0.26, "along c": 0.29}, "electron_density_of_states_mass_mₑ": 0.26, "effective_density_of_conduction_states_at_300_K_per_cm3": 3.4e+18, "conduction_bottom_at": "Γ", "distance_to_the_next_conduction_band_eV": 0.96, "hole_mass_mₑ": 1.8, "hole_masses_by_direction_mₑ": {"in the ab plane": 1.5, "along c": 3.3}, "hole_density_of_states_mass_mₑ": 3.8, "effective_density_of_valence_states_at_300_K_per_cm3": 1.9e+20, "valence_top_at": "Γ", "distance_to_the_next_valence_band_eV": 0.0}, "ground_state": {"method": "r²SCAN+rVV10", "program": "dft", "energy_above_hull_meV_per_atom": 78, "magnetic_order": "none"}, "notes_on_the_results": {"notes": ["Two bands meet at the valence top, to within 5 meV."]}, "run_times": {"this_property": ["r²SCAN+rVV10 single point with band energies, 3 runs (8 atoms, 36 k-points): from 6 s (bands at 1 k-point) to 40 s (bands at 59 k-points) on 4 vCPUs (Intel Xeon), summing to 75 s.", "r²SCAN+rVV10 single point with band energies, 4 runs (8 atoms, 36 k-points): from 15 s (bands at 254 k-points) to 23 s (bands at 320 k-points) on 16 vCPUs (Intel Xeon), summing to 76 s.", "BoltzTraP2, band interpolation and Boltzmann transport (8 atoms, 5 bands, 465 irreducible k-points): 10 s on 4 vCPUs (AMD EPYC).", "Together these used 26 vCPU-minutes."]}}